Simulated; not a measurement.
{"formula": "Sr3Pd2Sb4", "space_group": "C2/m", "property": "plasma frequency and Fermi velocity", "method": {"name": "r²SCAN+rVV10", "program": "The DFT code and BoltzTraP2 26.3.1", "known_error": "In our tests on 28 metals, its plasma frequencies missed the measured ones by 13% in the median and were mostly too high, most of all in the magnets Fe and FeSn, at 1.7 and 2.6 times the measured."}, "notes": ["BoltzTraP2 interpolated the bands from 644 irreducible k-points. The sums over the Fermi surface are at 300 K, without spin–orbit coupling. The plasma frequency is Drude's, unscreened. All electrons are taken to have one mean free path λ, which isn't calculated. Correlations that make electrons heavier are left out."], "values": {"plasma_frequency_eV": 2.62, "rms_fermi_velocity_1e5_m_per_s": 4.58, "resistivity_times_mean_free_path_1e-16_ohm_m2": 36.1, "lowest_plasma_frequency_eV": 1.53, "highest_plasma_frequency_eV": 3.37, "resistivity_times_mean_free_path_along_best_axis_1e-16_ohm_m2": 25.1, "resistivity_times_mean_free_path_along_worst_axis_1e-16_ohm_m2": 99.1}, "structure": {"cell": {"a": 12.016, "b": 4.776, "c": 9.052, "beta": 100.66}, "sites": [["Sr", "2a", 0, 0, 0], ["Sr", "4i", 0.3417, 0, 0.3402], ["Pd", "4i", 0.3943, 0, 0.7138], ["Sb", "4i", 0.0641, 0, 0.3801], ["Sb", "4i", 0.2816, 0, 0.9296]], "relaxed_in": "r²SCAN+rVV10", "starting_structure": "a calculated one from the Alexandria database"}, "ground_state": {"method": "r²SCAN+rVV10", "program": "dft", "energy_above_hull_meV_per_atom": 36, "magnetic_order": "none"}, "notes_on_the_results": {"notes": ["The plasma frequency is 3.37 eV along b, 2.63 at 17° from a and 1.53 at 17° from the normal to the ab plane, with a root mean square of 2.62. On their own k-mesh, these sums have 0.36 states per eV and atom at the Fermi level.", "The resistivity times λ is 25.1 × 10⁻¹⁶ Ω m² along b, 30.1 at 9° from a and 99.1 at 9° from the normal to the ab plane, with a harmonic mean of 36.1."]}, "run_times": {"this_property": ["r²SCAN+rVV10 single point with band energies, 5 runs (9 atoms, 200 k-points): from 13 s (bands at 86 k-points) to 25 s (bands at 320 k-points) on 16 vCPUs (AMD EPYC), summing to 1.7 min.", "BoltzTraP2, band interpolation and Boltzmann transport, 3 runs (9 atoms, 3 bands): from 2 s (86 irreducible k-points) to 4 s (644 irreducible k-points) on 4 vCPUs (AMD EPYC), summing to 8 s.", "Together these used 28 vCPU-minutes."]}}